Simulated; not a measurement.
{"formula": "Zr3ZnN", "space_group": "Cmcm", "property": "electric field gradients and quadrupole couplings", "method": {"name": "r²SCAN", "program": "dft", "known_error": "In our tests on 74 crystals, 83 quadrupole couplings of various elements lay typically 10% from the measured ones, and within 25% four times in five, though small ones can be far off."}, "notes": ["The gradients are for atoms at rest. Vzz is the tensor's principal value of largest size. A coupling is the size of eQVzz/h, for the isotope's tabulated quadrupole moment Q (Stone, IAEA, INDC(NDS)-0833, 2021). A site's number counts its element's sites in the structure's order."], "caution": "Some of these results are doubtful; see the notes after them.", "structure": {"cell": {"a": 3.352, "b": 11.491, "c": 8.885}, "sites": [["Zr", "4c", 0, 0.0499, 0.25], ["Zr", "8f", 0, 0.374, 0.0489], ["Zn", "4c", 0, 0.7442, 0.25], ["N", "4a", 0, 0, 0]], "relaxed_in": "r²SCAN", "starting_structure": "a calculated one from the Materials Project"}, "values": {"sites": {"Zr1": {"Vzz_1e21_V_per_m2": 9.89, "asymmetry": 0.26, "isotope": "91Zr", "quadrupole_coupling_size_MHz": 42.1, "highest_NQR_line_MHz": 12.5}, "Zr2": {"Vzz_1e21_V_per_m2": 5.49, "asymmetry": 0.06, "isotope": "91Zr", "quadrupole_coupling_size_MHz": 23.3, "highest_NQR_line_MHz": 7.0}, "Zn": {"Vzz_1e21_V_per_m2": 5.71, "asymmetry": 0.59, "isotope": "67Zn", "quadrupole_coupling_size_MHz": 16.9, "highest_NQR_line_MHz": 4.77}, "N": {"Vzz_1e21_V_per_m2": -0.26, "asymmetry": 0.04, "Vzz_axis": "at 63° to its shortest bond (to Zr)", "isotope": "14N", "quadrupole_coupling_size_MHz": 0.127, "highest_NQR_line_MHz": 0.097}}}, "ground_state": {"method": "r²SCAN", "program": "dft", "energy_above_hull_meV_per_atom": 0, "magnetic_order": "none"}, "notes_on_the_results": {"notes": ["Among the atoms of N, Vzz lies along 2 different directions.", "By Löwdin's projections, N's p orbital along the axis of Vzz holds 1.41 electrons, and the two across it 1.40 each on average. These counts move charge from anions to cations, so they compare only between sites with like neighbours, and to about 0.03 electron. In our tests an imbalance of under 0.2 electron followed the gradient poorly.", "At Zr1, Zr2 and Zn, a coarser mesh of k-points may change the gradient by up to a quarter, or by 0.04 × 10²¹ V/m² where it is small."]}, "run_times": {"this_property": ["r²SCAN single point with electric field gradients, 2 runs (10 atoms): 9 s (1,176 k-points) and 14 s (2,304 k-points) on 16 vCPUs (AMD EPYC).", "r²SCAN single point (10 atoms, 576 k-points): 37 s on 4 vCPUs (Intel Xeon).", "Together these used 8.6 vCPU-minutes."]}}